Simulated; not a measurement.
{"formula": "CsRbPd2O4", "space_group": "Amm2", "property": "relaxed structure and formation energy", "method": {"name": "r²SCAN", "program": "dft", "known_error": "On oxides and halides in our tests, it missed measured formation enthalpies by 0.07 eV per atom and volumes by 1% on average. Its competing phases and elements may have used any of our builds. Put on one zero, their energies agreed within 0.13 meV per atom in nine of ten, but about one magnetic run in fifty ended in another state."}, "notes": ["A learned potential took the relaxation's first steps, and DFT finished it. No distortion of lower symmetry was looked for, except any that an order of spins or orbitals brings, so the crystal may be unstable against one.", "The hull is built from a list of measured and predicted phases of these elements, in the same method. Most of those were relaxed by a learned potential and then loosely by DFT, which in a few left the potential's cell as it was.", "In our tests the cohesive energies of 22 transition metals missed by 0.4 eV per atom on average, and a compound carries its elements' errors in proportion.", "A label such as Pd1 counts that element's sites, in the structure's order.", "The formation energy is relative to bcc Cs, bcc Rb, fcc Pd (ferromagnetic in r²SCAN, unlike the real metal; the moments lower that metal by about 10 meV per Pd atom) and O₂ molecules.", "Our list of phases has no other structure of this formula, so none was compared.", "Without a U, r²SCAN can turn an insulating oxide or halide with moments into a metal.", "r²SCAN can give a metal moments that are too large, or that the real one lacks, and can choose the wrong order."], "caution": "Some of these results are doubtful; see the notes after them.", "values": {"formation_energy_eV_per_atom": -0.952, "energy_above_hull_meV_per_atom": 51, "cohesive_energy_eV_per_atom": 3.58, "band_gap_eV": 0.0, "states_at_fermi_level_per_eV_per_atom": 0.15, "unenhanced_sommerfeld_coefficient_mJ_per_K2_per_mol_of_atoms": 0.36, "density_g_per_cm3": 4.51, "volume_Å3_per_atom": 22.79, "magnetic_order": "ferromagnetic", "kind_of_order_is_decided_in_this_method": false, "net_moment_μB_per_formula_unit": 2.0, "dimensions_of_bonding": 3, "is_polar": true, "nearest_neighbours_Å": {"Pd–O": 1.96, "Rb–O": 2.91, "Cs–O": 2.93}, "neighbours": {"Cs": "6 O (2 at 2.93 and 4 at 3.09 Å)", "Rb": "6 O (2 at 2.91 and 4 at 3.08 Å)", "Pd1": "4 O at 1.97 Å [PdO₄ square, angles 82 to 100°]", "Pd2": "4 O at 1.96 Å [PdO₄ square, angles 83 to 99°]", "O1": "2 Pd at 1.96 and 1.97 Å (97° apart), 1 Rb at 2.91 Å and 2 Cs at 3.09 Å", "O2": "2 Pd at 1.96 and 1.97 Å (97° apart), 1 Cs at 2.93 Å and 2 Rb at 3.08 Å"}, "shortest_distances_of_other_pairs_Å": {"Pd–Pd": 2.95, "Cs–Pd": 3.46, "Rb–Pd": 3.47}, "lowest_mixture_of_other_formulas": [{"formula": "RbPd2O4", "space_group": "P2_1/m", "share_of_atoms": 0.438, "formation_energy_eV_per_atom": -0.839, "structure_is_from": "our own calculations"}, {"formula": "Cs3Pd2O4", "space_group": "Cmcm", "share_of_atoms": 0.375, "formation_energy_eV_per_atom": -1.131, "structure_is_by_analogy": true}, {"formula": "Rb3Pd2O4", "space_group": "Cmcm", "share_of_atoms": 0.188, "formation_energy_eV_per_atom": -1.129, "structure_is_by_analogy": true}], "energy_above_that_mixture_meV_per_atom": 51}, "structure": {"cell": {"a": 5.9, "b": 5.008, "c": 12.34}, "sites": [["Cs", "2a", 0, 0, 0], ["Rb", "2b", 0.5, 0, 0.3839], ["Pd", "2a", 0, 0, 0.6936], ["Pd", "2b", 0.5, 0, 0.689], ["O", "4c", 0.2472, 0, 0.5859], ["O", "4c", 0.2563, 0, 0.7965]], "relaxed_in": "r²SCAN", "before_relaxation": {"source": "a calculated one from the Open Quantum Materials Database", "space_group": "Amm2", "cell": {"a": 5.982, "b": 4.687, "c": 12.261}, "sites": [["Cs", "2a", 0, 0, 0], ["Rb", "2b", 0.5, 0, 0.3921], ["Pd", "2a", 0, 0, 0.6991], ["Pd", "2b", 0.5, 0, 0.693], ["O", "4c", 0.2457, 0, 0.5903], ["O", "4c", 0.2565, 0, 0.8015]]}}, "notes_on_the_results": {"notes": ["The states at the Fermi level are averaged over about 0.1 eV. Its bands overlap so little that this average may be what gives it most of them, so they and the Sommerfeld coefficient are only rough.", "Through its 4 O, each Pd shares edges with 2 Pd. That count leaves out Cs and Rb.", "The magnetic order is undecided, since the lowest states are too close to rank with confidence.", "Any gap is under 0.05 eV, as the valence and conduction bands touch or nearly do."]}, "run_times": {"relaxation_and_ground_state": ["The learned potential PET-MAD, first guess at the structure, which DFT may not use (8 atoms): 11 s on 4 vCPUs (Intel Xeon).", "r²SCAN single point, 7 runs: from 14 s (8 atoms, 120 k-points, light settings) to 35 s (16 atoms, 60 k-points, spin-polarised, light settings) on 4 vCPUs (Intel Xeon), summing to 2.7 min.", "r²SCAN single point, 8 runs (spin-polarised): from 12 s to 32 s (both of those: 16 atoms, 72 k-points, light settings) on 16 vCPUs (Intel Xeon), summing to 3.3 min.", "r²SCAN relaxation, 4 runs (spin-polarised): from 25 s (8 atoms, 216 k-points, 6 steps) to 1.9 min (16 atoms, 288 k-points, 2 steps) on 16 vCPUs (Intel Xeon), summing to 4.4 min.", "r²SCAN single point, 2 runs (spin-polarised, light settings): 3.1 min (8 atoms, 120 k-points) and 4.3 min (16 atoms, 60 k-points) on 4 vCPUs (Intel Xeon).", "r²SCAN single point with band energies, 6 runs (8 atoms, 576 k-points, spin-polarised): from 24 s (bands at 46 k-points) to 77 s (bands at 678 k-points) on 16 vCPUs (Intel Xeon), summing to 4.3 min.", "Together these used 3.9 vCPU-hours."]}}